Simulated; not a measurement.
{"formula": "La2RhSn3", "space_group": "Cm", "property": "relaxed structure and formation energy", "method": {"name": "r²SCAN", "program": "dft", "known_error": "On alloys and other crystals with few anions or none in our tests, it missed measured formation enthalpies by 0.05 eV per atom and volumes by 1.5% on average. Its competing phases and elements may have used any of our builds. Put on one zero, their energies agreed within 0.13 meV per atom in nine of ten, but about one magnetic run in fifty ended in another state."}, "notes": ["A learned potential took the relaxation's first steps, and DFT finished it. No distortion of lower symmetry was looked for, except any that an order of spins or orbitals brings, so the crystal may be unstable against one.", "The values with spin–orbit coupling rest on a further run, with no atom moved. All the others leave it out.", "The hull is built from a list of measured and predicted phases of these elements, in the same method. Most of those were relaxed by a learned potential and then loosely by DFT, which in a few left the potential's cell as it was.", "In our tests the cohesive energies of 22 transition metals missed by 0.4 eV per atom on average, and a compound carries its elements' errors in proportion.", "The states at the Fermi level are averaged over about 0.1 eV.", "A label such as La1 counts that element's sites, in the structure's order.", "The formation energy is relative to double hcp La, fcc Rh and grey Sn.", "r²SCAN puts grey tin, the reference for Sn, about 0.1 eV per atom too far below white tin, the metal (against the real difference in Mehl et al., arXiv:2010.07168). So a metal's formation energy can be about 0.1 eV too high for each Sn atom, as our fit to measured intermetallics also finds, with a wide scatter. That changes its energy above the hull only where elemental Sn is a competing phase."], "values": {"formation_energy_eV_per_atom": -0.784, "energy_above_hull_meV_per_atom": 85, "cohesive_energy_eV_per_atom": 4.63, "band_gap_eV": 0.0, "states_at_fermi_level_per_eV_per_atom": 0.75, "unenhanced_sommerfeld_coefficient_mJ_per_K2_per_mol_of_atoms": 1.77, "density_g_per_cm3": 7.69, "volume_Å3_per_atom": 26.53, "magnetic_order": "none", "formation_energy_with_spin_orbit_eV_per_atom": -0.785, "band_gap_with_spin_orbit_eV": 0.0, "states_at_fermi_level_with_spin_orbit_per_eV_per_atom": 0.74, "dimensions_of_bonding": 3, "is_polar": true, "nearest_neighbours_Å": {"Rh–Sn": 2.63, "La–Rh": 3.11, "La–Sn": 3.26}, "neighbours": {"La1": "9 Sn at 3.34 to 3.60 Å, 3 Rh (2 at 3.57 and 1 at 3.59 Å) and 4 La (1 at 3.79, 2 at 4.08 and 1 at 4.15 Å)", "La2": "3 Rh (1 at 3.11 and 2 at 3.58 Å), 8 Sn at 3.26 to 3.55 Å and 4 La (1 at 3.79, 2 at 4.08 and 1 at 4.15 Å)", "Rh": "4 Sn (2 at 2.63, 1 at 2.64 and 1 at 2.73 Å) and 6 La (1 at 3.11 and 5 at 3.57 to 3.59 Å)", "Sn1": "1 Rh at 2.73 Å, 3 Sn (2 at 3.05 and 1 at 3.47 Å) and 6 La at 3.40 to 3.60 Å", "Sn2": "1 Rh at 2.64 Å, 3 Sn (2 at 3.05 and 1 at 3.19 Å) and 5 La (2 at 3.26, 2 at 3.34 and 1 at 3.49 Å)", "Sn3": "2 Rh at 2.63 Å (130° apart), 2 Sn at 3.19 and 3.47 Å and 6 La at 3.38 to 3.55 Å"}, "lowest_mixture_of_other_formulas": [{"formula": "LaRhSn2", "space_group": "Cmcm", "share_of_atoms": 0.667, "formation_energy_eV_per_atom": -0.844, "structure_is_from": "the Materials Project"}, {"formula": "LaSn", "space_group": "Cmcm", "share_of_atoms": 0.333, "formation_energy_eV_per_atom": -0.919, "structure_is_from": "the Materials Project"}], "energy_above_that_mixture_meV_per_atom": 85}, "structure": {"cell": {"a": 11.54, "b": 4.762, "c": 7.639, "beta": 130.66}, "sites": [["La", "2a", 0, 0, 0], ["La", "2a", 0.1222, 0, 0.596], ["Rh", "2a", 0.3756, 0, 0.5599], ["Sn", "2a", 0.3782, 0, 0.2052], ["Sn", "2a", 0.6686, 0, 0.929], ["Sn", "2a", 0.7504, 0, 0.417]], "relaxed_in": "r²SCAN", "before_relaxation": {"source": "a calculated one from the Alexandria database", "space_group": "Cm", "cell": {"a": 11.384, "b": 4.845, "c": 7.658, "beta": 131.04}, "sites": [["La", "2a", 0, 0, 0], ["La", "2a", 0.1178, 0, 0.5978], ["Rh", "2a", 0.3684, 0, 0.5617], ["Sn", "2a", 0.3825, 0, 0.2113], ["Sn", "2a", 0.6718, 0, 0.9337], ["Sn", "2a", 0.7406, 0, 0.4124]]}}, "notes_on_the_results": {"notes": ["Another structure of this formula, one built by analogy with a form of La₂RhSi₃, in space group P6_3/mmc, lies 39 meV per atom below the crystal. That structure has a formation energy of −0.823 eV per atom and 27.6 Å³ per atom, and is listed with 24 atoms in its primitive cell. On its own mesh of k-points, that structure's gap is zero in r²SCAN.", "No lower state came from starting with parallel or opposed spins."]}, "run_times": {"relaxation_and_ground_state": ["The learned potential PET-MAD, first guess at the structure, which DFT may not use (6 atoms): 11 s on 4 vCPUs (AMD EPYC).", "r²SCAN single point, 8 runs (6 atoms): from 14 s (240 k-points, light settings) to 45 s (576 k-points) on 4 vCPUs (AMD EPYC), summing to 3.8 min.", "r²SCAN single point, 4 runs (12 atoms, 120 k-points, spin-polarised, light settings): 24 to 33 s each on 16 vCPUs (AMD EPYC), summing to 1.9 min.", "r²SCAN relaxation (6 atoms, 256 k-points, 8 steps): 18 s on 16 vCPUs (AMD EPYC).", "r²SCAN single point with band energies (6 atoms, 288 k-points, bands at 424 k-points): 18 s on 16 vCPUs (AMD EPYC).", "r²SCAN single point with density of states (6 atoms, 144 k-points, 1,152-point k-mesh for the density of states): 13 s on 16 vCPUs (AMD EPYC).", "r²SCAN+SOC single point with density of states (6 atoms, 144 k-points, 1,152-point k-mesh for the density of states): 54 s on 16 vCPUs (AMD EPYC).", "Together these used 74 vCPU-minutes."]}}